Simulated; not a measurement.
{"series": "Ions by the loss of X from Si(hmds)X3, in the gas", "what_changes": "the ligand X", "about": "These values are gathered from the members' own records, and the series may have further members that aren't given here. A pair of members is compared in the methods that have both. The methods disagree on it if two put it in opposite orders, each by more than any stated margin, and it's otherwise too close to tell if one is within that margin. Signs are counted likewise. A percentage is null where the mean size is within the margin. Agreement between methods doesn't show that they're right.", "quantities": [{"quantity": "the threshold at 0 K of dissociative attachment, with the electron on what is lost, in eV", "methods_and_checks": ["A threshold is the least energy that an electron has to bring for the parts at rest, with no barrier or resonance calculated, and a negative one means that the step gives out energy. Single points in PySCF, in a triple-zeta basis with diffuse functions (quadruple zeta for CCSD(T)), on ωB97X-D3(BJ) structures, with a shared spin–orbit shift and, unless the value is vertical, zero-point energy. A member may never have been made. Each ion has the lowest form that any start reached. Other isomers weren't searched for, and may lie lower. Thresholds of attachment aren't checked against measurements."], "members": [{"member": "e⁻ + SiH3(hmds) → SiH2(hmds) + H⁻ (X = H)", "ωB97M-V": 3.12, "PBE0-D3(BJ)": 3.07, "r²SCAN-D4": 2.98, "B2GP-PLYP-D3(BJ)": 3.27}, {"member": "e⁻ + SiF3(hmds) → SiF2(hmds) + F⁻ (X = F)", "ωB97M-V": 3.75, "PBE0-D3(BJ)": 3.55, "r²SCAN-D4": 3.58, "B2GP-PLYP-D3(BJ)": 3.64}, {"member": "e⁻ + SiCl3(hmds) → SiCl2(hmds) + Cl⁻ (X = Cl)", "ωB97M-V": 1.17, "PBE0-D3(BJ)": 1.02, "r²SCAN-D4": 0.92, "B2GP-PLYP-D3(BJ)": 1.09}], "agreement": {"margin": 0.05, "all methods": {"on_each_member's_sign": {"agree": 3, "disagree": 0}, "on_each_pair's_order": {"agree": 3, "disagree": 0}}, "PBE0-D3(BJ) against ωB97M-V": {"on_each_member's_sign": {"agree": 3, "disagree": 0}, "on_each_pair's_order": {"agree": 3, "disagree": 0}, "mean_difference": -0.133, "mean_absolute_difference_as_percent_of_the_mean_size": 5.0, "mean_absolute_difference_in_changes_between_members_as_percent_of_their_mean_size": 5.8}, "r²SCAN-D4 against ωB97M-V": {"on_each_member's_sign": {"agree": 3, "disagree": 0}, "on_each_pair's_order": {"agree": 3, "disagree": 0}, "mean_difference": -0.187, "mean_absolute_difference_as_percent_of_the_mean_size": 7.0, "mean_absolute_difference_in_changes_between_members_as_percent_of_their_mean_size": 4.3}, "B2GP-PLYP-D3(BJ) against ωB97M-V": {"on_each_member's_sign": {"agree": 3, "disagree": 0}, "on_each_pair's_order": {"agree": 3, "disagree": 0}, "mean_difference": -0.0133, "mean_absolute_difference_as_percent_of_the_mean_size": 4.2, "mean_absolute_difference_in_changes_between_members_as_percent_of_their_mean_size": 10.1}}}, {"quantity": "the threshold at 0 K of dissociative ionisation, in eV", "methods_and_checks": ["A threshold is the least energy that an electron has to bring for the parts at rest, with no barrier or resonance calculated, and a negative one means that the step gives out energy. Single points in PySCF, in a triple-zeta basis with diffuse functions (quadruple zeta for CCSD(T)), on ωB97X-D3(BJ) structures, with a shared spin–orbit shift and, unless the value is vertical, zero-point energy. A member may never have been made. Each ion has the lowest form that any start reached. Other isomers weren't searched for, and may lie lower. The check that follows covers only the members that are marked as within it. On 16 measured thresholds of dissociative ionisation (of halomethanes, three hydrides and three carbonyls), ωB97M-V is off by a mean of 0.25 eV (2.1%), which passes the limit of 3% that was set beforehand, as do its trends."], "members": [{"member": "e⁻ + SiH3(hmds) → SiH2(hmds)⁺ + H + 2 e⁻ (X = H)", "ωB97M-V": 9.79, "PBE0-D3(BJ)": 9.72, "r²SCAN-D4": 9.78, "B2GP-PLYP-D3(BJ)": 9.72}, {"member": "e⁻ + SiF3(hmds) → SiF2(hmds)⁺ (rearranged) + F + 2 e⁻ (X = F)", "note": "SiF2(hmds)⁺ has 1 stretched or broken Si–C bond (4.15 Å) and 1 new Si–C contact at a bonding distance (1.83 Å). So this value isn't comparable with an intact ion's.", "ωB97M-V": 12.32, "PBE0-D3(BJ)": 12.2, "r²SCAN-D4": 12.33, "B2GP-PLYP-D3(BJ)": 12.33}, {"member": "e⁻ + SiCl3(hmds) → SiCl2(hmds)⁺ (rearranged) + Cl + 2 e⁻ (X = Cl)", "note": "SiCl2(hmds)⁺ has 1 stretched or broken C–Si bond (4.02 Å), 2 new Si–C contacts at a bonding distance (1.83, 2.03 Å) and 1 new Si–Si contact at a bonding distance (2.52 Å). So this value isn't comparable with an intact ion's.", "ωB97M-V": 10.16, "PBE0-D3(BJ)": 10.04, "r²SCAN-D4": 10.1, "B2GP-PLYP-D3(BJ)": 10.17}], "agreement": {"margin": 0.05, "all methods": {"on_each_member's_sign": {"agree": 3, "disagree": 0}, "on_each_pair's_order": {"agree": 3, "disagree": 0}}, "PBE0-D3(BJ) against ωB97M-V": {"on_each_member's_sign": {"agree": 3, "disagree": 0}, "on_each_pair's_order": {"agree": 3, "disagree": 0}, "mean_difference": -0.103, "mean_absolute_difference_as_percent_of_the_mean_size": 1.0, "mean_absolute_difference_in_changes_between_members_as_percent_of_their_mean_size": 2.0}, "r²SCAN-D4 against ωB97M-V": {"on_each_member's_sign": {"agree": 3, "disagree": 0}, "on_each_pair's_order": {"agree": 3, "disagree": 0}, "mean_difference": -0.02, "mean_absolute_difference_as_percent_of_the_mean_size": 0.2, "mean_absolute_difference_in_changes_between_members_as_percent_of_their_mean_size": 2.8}, "B2GP-PLYP-D3(BJ) against ωB97M-V": {"on_each_member's_sign": {"agree": 3, "disagree": 0}, "on_each_pair's_order": {"agree": 3, "disagree": 0}, "mean_difference": -0.0167, "mean_absolute_difference_as_percent_of_the_mean_size": 0.3, "mean_absolute_difference_in_changes_between_members_as_percent_of_their_mean_size": 3.2}}}, {"quantity": "the threshold at 0 K of dissociative attachment, with the electron on what remains, in eV", "methods_and_checks": ["A threshold is the least energy that an electron has to bring for the parts at rest, with no barrier or resonance calculated, and a negative one means that the step gives out energy. Single points in PySCF, in a triple-zeta basis with diffuse functions (quadruple zeta for CCSD(T)), on ωB97X-D3(BJ) structures, with a shared spin–orbit shift and, unless the value is vertical, zero-point energy. A member may never have been made. Each ion has the lowest form that any start reached. Other isomers weren't searched for, and may lie lower. Thresholds of attachment aren't checked against measurements."], "members": [{"member": "e⁻ + SiH3(hmds) → SiH2(hmds)⁻ + H (X = H)", "ωB97M-V": 2.37, "PBE0-D3(BJ)": 2.34, "r²SCAN-D4": 2.37, "B2GP-PLYP-D3(BJ)": 2.45}, {"member": "e⁻ + SiF3(hmds) → SiF2(hmds)⁻ + F (X = F)", "ωB97M-V": 4.95, "PBE0-D3(BJ)": 4.95, "r²SCAN-D4": 5.12, "B2GP-PLYP-D3(BJ)": 5.09}, {"member": "e⁻ + SiCl3(hmds) → SiCl2(hmds)⁻ + Cl (X = Cl)", "ωB97M-V": 2.29, "PBE0-D3(BJ)": 2.36, "r²SCAN-D4": 2.39, "B2GP-PLYP-D3(BJ)": 2.33}], "agreement": {"margin": 0.05, "all methods": {"on_each_member's_sign": {"agree": 3, "disagree": 0}, "on_each_pair's_order": {"agree": 2, "disagree": 0, "too_close_to_tell": 1}}, "PBE0-D3(BJ) against ωB97M-V": {"on_each_member's_sign": {"agree": 3, "disagree": 0}, "on_each_pair's_order": {"agree": 2, "disagree": 0, "too_close_to_tell": 1}, "mean_difference": 0.0133, "mean_absolute_difference_as_percent_of_the_mean_size": 1.0, "mean_absolute_difference_in_changes_between_members_as_percent_of_their_mean_size": 3.8}, "r²SCAN-D4 against ωB97M-V": {"on_each_member's_sign": {"agree": 3, "disagree": 0}, "on_each_pair's_order": {"agree": 2, "disagree": 0, "too_close_to_tell": 1}, "mean_difference": 0.09, "mean_absolute_difference_as_percent_of_the_mean_size": 2.8, "mean_absolute_difference_in_changes_between_members_as_percent_of_their_mean_size": 6.4}, "B2GP-PLYP-D3(BJ) against ωB97M-V": {"on_each_member's_sign": {"agree": 3, "disagree": 0}, "on_each_pair's_order": {"agree": 3, "disagree": 0}, "mean_difference": 0.0867, "mean_absolute_difference_as_percent_of_the_mean_size": 2.7, "mean_absolute_difference_in_changes_between_members_as_percent_of_their_mean_size": 3.8}}}]}